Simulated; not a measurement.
{"material": "amorphous Ni₅₀Ti₂₈B₂₂", "nominal_atomic_percent": {"B": 22.0, "Ni": 50.0, "Ti": 28.0}, "how_its_cells_were_made": "The learned potential PET-MAD-S 1.6 cooled 6 melts of about 100 atoms (starting temperature 2700 to 3000 K) at 75 to 83 K/ps, with its pressure corrected to DFT's, to 45% of their starting temperature, and then to 300 K in a few ps. VASP, in r²SCAN at one k-point, without spin, then relaxed each glass's atoms and volume at 0 K. So fast a quench leaves more disorder than a real glass has, and the composition may really crystallise or unmix.", "cells": 5, "density": {"method": "The volume that VASP's r²SCAN gave after the learned potential's quench.", "known_error": "Against 31 measured amorphous metals it was 3% high on average, and its root-mean-square error in a change was 9%.", "g_per_cm3": 6.79}, "resistivity": {"method": "Calculated by the Kubo–Greenwood formula, in r²SCAN without spin, by our plane-wave PAW DFT code, at 500 eV on a shifted 3×3×3 mesh. The formula's delta function is broadened to a half-width of 0.1 eV at 1/e of its height. The cells' conductivities are averaged over the axes and then over the cells. The structure is VASP's relaxed one, with no thermal motion, so the temperature enters only by the Fermi function. Spin–orbit coupling, localisation beyond the cell, and a real sample's impurities, voids and surfaces are left out.", "known_error": "It narrowly missed our bar on 93 measured amorphous metals with under 40% of Mn, Fe and Co. It was about 10% low on average, and the root-mean-square error of the logarithm was 26% (32% among films), against 53% for one constant. By a split made afterwards, the 71 that are based on transition metals give 21% against 28%, with 83% of clearly different pairs in the right order, where our bar is 85%. All ten that measure over 300 µΩ cm came out at 0.4 to 0.7 of that. Only one of the 93 held nitrogen, and none was a boride or phosphide of an early transition metal.", "numerical_tests": "In tests on other cells, a 4×4×4 mesh moved seven resistivities by −2 to +7%. In PBEsol, 200 atoms moved three glasses' by about 1%, and raised a better conductor's by 19%. Our own sum on VASP's matrix elements agreed within 3% in three cells, in r²SCAN and PBEsol.", "cautions": ["Some of these results are doubtful; see the notes after them."], "at_300_k_microohm_cm": 210.0, "its_standard_error_over_the_cells": 5.0, "by_cell_microohm_cm": {"1": 208.0, "2": 217.0, "3": 191.0, "4": 219.0, "5": 215.0}, "at_other_broadenings_microohm_cm": {"0.05 eV": 219.0, "0.2 eV": 202.0, "0.4 eV": 190.0}, "notes_on_the_results": {"cautions": ["In cell 4, the program found no broadening at which the conductivity is level at 300 K.", "The ten checked alloys that were calculated at over 200 µΩ cm came out at 0.5 to 1.4 of their measured values, and mostly too low."]}}, "thermal_conductivity": {"method": "The electrons' part is from the same Kubo–Greenwood sums, in r²SCAN without spin, by our plane-wave PAW DFT code. The vibrations' part is by the harmonic theory of Allen and Feldman, in r²SCAN without spin, by our plane-wave PAW DFT code. That relaxed the atoms of cells 1 and 2 again, and found the force constants by perturbation theory, at 500 eV and Γ with the levels smeared by 0.2 eV. They were interpolated to 4×4×4 wavevectors, and the theory's delta function was given a standard deviation of 0.75 meV. The structure is frozen at every temperature. Anharmonicity and the long free paths of sound waves are left out.", "known_error": "It failed our check on 17 totals from laboratories, with a root-mean-square error of the logarithm of 44%, against 42% for a guess from one resistivity for all. Without one paper's three Fe–Sn films, whose values are indirect, those are 27 and 39%. By a split made afterwards, the seven non-magnetic ones, all bulk glasses of Zr or Pd, give 9 and 15%, but are too few to judge by. The electrons' part has the resistivity's error. In five non-magnetic glasses the vibrations' part was 0.4 to 0.8 of what the measured total leaves after the Wiedemann–Franz law. Only room temperature was compared.", "total_at_300_k_w_per_m_k": 4.29, "electrons_part_at_300_k_w_per_m_k": 3.5, "their_lorenz_number_v2_per_k2": 2.45e-08, "vibrations_part_at_300_k_w_per_m_k": 0.79, "total_by_temperature_w_per_m_k": {"100 K": 1.7, "150 K": 2.41, "200 K": 3.06, "250 K": 3.68, "300 K": 4.29, "400 K": 5.51, "500 K": 6.73, "600 K": 7.95}}, "thermopower": {"method": "The same Kubo–Greenwood sums, in r²SCAN without spin, by our plane-wave PAW DFT code.", "known_error": "It isn't converged in the mesh or the broadening, and halving or doubling that flipped its sign in about a third of 270 alloys. In three papers' nine glasses, eight of them based on Ca or Ga, its sign was right, and its root-mean-square error was 4 µV/K, against 6 for guessing zero. It didn't follow their changes with composition.", "at_300_k_microvolt_per_k": 0.8, "its_standard_error_over_the_cells": 0.9, "at_other_broadenings_microvolt_per_k": {"0.05 eV": 0.7, "0.2 eV": 0.3}}, "density_of_states": {"method": "Our sums over the same levels, in r²SCAN without spin, by our plane-wave PAW DFT code, each broadened by exp(−x²/s²) with s = 0.15 eV, and counting both spins.", "known_error": "It wasn't checked against measurements. A measured Sommerfeld coefficient is larger than the bare one, by the electrons' coupling to vibrations and spins.", "at_the_fermi_level_per_ev_and_atom": 0.63, "bare_sommerfeld_coefficient_mj_per_k2_and_mole_of_atoms": 1.5, "by_depth_below_the_fermi_level_per_ev_and_atom": {"0.5 eV": 0.74, "1 eV": 0.99, "1.5 eV": 1.5, "2 eV": 1.59, "2.5 eV": 1.6, "3 eV": 1.65, "3.5 eV": 1.42, "4 eV": 0.93, "4.5 eV": 0.62, "5 eV": 0.45, "5.5 eV": 0.34, "6 eV": 0.27, "6.5 eV": 0.21, "7 eV": 0.11, "7.5 eV": 0.08, "8 eV": 0.07}}, "thermodynamics": {"method": "Our harmonic sums over the modes of cells 1 and 2, in r²SCAN without spin, by our plane-wave PAW DFT code, at constant volume and with no part for electrons or spins.", "known_error": "They weren't checked against measurements. They leave out anharmonicity, expansion, the glass transition and the configurational entropy.", "heat_capacity_j_per_g_k": {"100 K": 0.24, "150 K": 0.342, "200 K": 0.405, "250 K": 0.444, "300 K": 0.471, "400 K": 0.502, "500 K": 0.519, "600 K": 0.528}, "vibrational_entropy_at_300_k_j_per_k_and_mole_of_atoms": 24.8, "zero_point_energy_mev_per_atom": 50.2}, "notes_on_the_results": {"remarks": ["One melt gave no relaxation. The relaxation stalled."]}, "run_times": ["r²SCAN ground state and Kubo–Greenwood sums in our DFT code, 5 runs (100 atoms): 146 to 174 s each on 16 vCPUs (AMD EPYC).", "r²SCAN relaxation, perturbation theory and Allen–Feldman sums in our DFT code, 2 runs (100 atoms): 551 to 554 s each on 16 vCPUs (AMD EPYC)."]}